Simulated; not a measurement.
{"series": "Permittivity and gap: perovskite CaTiO₃ with 2 M for Ti and 1 O vacancy in 8 formula units, in the lowest arrangement found, stress-free", "what_changes": "M", "about": "These values are gathered from the members' own records, and the series may have further members that aren't given here. A pair of members is compared in the methods that have both. The methods disagree on it if two put it in opposite orders, each by more than any stated margin, and it's otherwise too close to tell if one is within that margin. Signs are counted likewise. A percentage is null where the mean size is within the margin. Agreement between methods doesn't show that they're right.", "quantities": [{"quantity": "1000 over the mean static permittivity", "methods_and_checks": ["DFT in VASP at 0 K, in small ordered cells, from structures that the learned potential PET-MAD proposed. Each functional has its own relaxations. A ferroelectric cell's permittivity is that of one frozen domain. So a dopant or strain that makes it more polar can lower it here, and yet raise it at room temperature, by bringing the Curie point nearer. No such permittivity has a check against measurements. Of the checks against measurements that bear on such cells, r²SCAN+rVV10 passed 2 and missed 3, as the members' records say. It missed the check of changes with doping and alloying. A doped cell is one arrangement in one shape of cell, either of which can decide the sign of a change. Undoped CaTiO₃'s permittivity in r²SCAN+rVV10 is about 290 to 590 along its axes, against a measured 170 at room temperature (quoted by Železný and others)."], "members": [{"member": "Al", "note": "As the cell repeats, its added Al atoms form endless rows of sites under 4 Å apart. By formal charges, its ions' shifts give a polarisation in µC/cm² of 2.8 in r²SCAN+rVV10, 4.1 in PBEsol and 2.7 in the LDA. Its own record lists a doubt.", "r²SCAN+rVV10": 7.1, "PBEsol": 8.1, "LDA": 11.5}, {"member": "Er", "note": "By formal charges, its ions' shifts give a polarisation in µC/cm² of 19.6 in r²SCAN+rVV10, 20.2 in PBEsol and 19.2 in the LDA. Its own record lists a doubt.", "r²SCAN+rVV10": 29.6, "PBEsol": 28.8, "LDA": 27.1}, {"member": "Ga", "note": "As the cell repeats, its added Ga atoms form endless rows of sites under 4 Å apart. By formal charges, its ions' shifts give a polarisation in µC/cm² of 3.3 in r²SCAN+rVV10, 3.5 in PBEsol and 3.3 in the LDA. Its own record lists a doubt.", "r²SCAN+rVV10": 8.5, "PBEsol": 6.3, "LDA": 12.4}, {"member": "In", "note": "By formal charges, its ions' shifts give a polarisation in µC/cm² of 7.6 in r²SCAN+rVV10, 8.4 in PBEsol and 7.3 in the LDA. Its own record lists a doubt.", "r²SCAN+rVV10": 14.8, "PBEsol": 16.0, "LDA": 15.1}, {"member": "Sc", "note": "By formal charges, its ions' shifts give a polarisation in µC/cm² of 13.3 in r²SCAN+rVV10, 14.1 in PBEsol and 12.6 in the LDA. Its own record lists a doubt.", "r²SCAN+rVV10": 19.1, "PBEsol": 18.8, "LDA": 18.1}, {"member": "Y", "note": "By formal charges, its ions' shifts give a polarisation in µC/cm² of 20.7 in r²SCAN+rVV10, 21.1 in PBEsol and 20.2 in the LDA. Its own record lists a doubt.", "r²SCAN+rVV10": 31.2, "PBEsol": 30.0, "LDA": 28.4}], "agreement": {"margin": 0.4, "all methods": {"on_each_member's_sign": {"agree": 6, "disagree": 0}, "on_each_pair's_order": {"agree": 14, "disagree": 1}}, "PBEsol against r²SCAN+rVV10": {"on_each_member's_sign": {"agree": 6, "disagree": 0}, "on_each_pair's_order": {"agree": 14, "disagree": 1}, "mean_difference": -0.383, "mean_absolute_difference_as_percent_of_the_mean_size": 6.1, "mean_absolute_difference_in_changes_between_members_as_percent_of_their_mean_size": 12.8}, "LDA against r²SCAN+rVV10": {"on_each_member's_sign": {"agree": 6, "disagree": 0}, "on_each_pair's_order": {"agree": 15, "disagree": 0}, "mean_difference": 0.383, "mean_absolute_difference_as_percent_of_the_mean_size": 13.5, "mean_absolute_difference_in_changes_between_members_as_percent_of_their_mean_size": 30.0}}}, {"quantity": "the permittivity between fields of ±1 MV/cm along the most polarisable axis", "methods_and_checks": ["DFT in VASP at 0 K, in small ordered cells, from structures that the learned potential PET-MAD proposed. Each functional has its own relaxations. Of the checks against measurements that bear on such cells, r²SCAN+rVV10 passed none and missed 1, as the members' records say. A doped cell is one arrangement in one shape of cell, either of which can decide the sign of a change."], "members": [{"member": "Al", "note": "As the cell repeats, its added Al atoms form endless rows of sites under 4 Å apart. The field switches it in PBEsol. Its own record lists a doubt.", "r²SCAN+rVV10": 147.0, "PBEsol": 162.0, "LDA": 115.0}, {"member": "Er", "note": "Its own record lists a doubt.", "r²SCAN+rVV10": 51.7, "PBEsol": 54.2, "LDA": 48.4}, {"member": "Ga", "note": "As the cell repeats, its added Ga atoms form endless rows of sites under 4 Å apart. Its own record lists a doubt.", "r²SCAN+rVV10": 128.0, "PBEsol": 145.0, "LDA": 99.8}, {"member": "In", "note": "Its own record lists a doubt.", "r²SCAN+rVV10": 84.2, "PBEsol": 86.0, "LDA": 67.0}, {"member": "Sc", "note": "Its own record lists a doubt.", "r²SCAN+rVV10": 62.4, "PBEsol": 65.1, "LDA": 53.8}, {"member": "Y", "note": "Its own record lists a doubt.", "r²SCAN+rVV10": 49.7, "PBEsol": 54.3, "LDA": 48.4}], "agreement": {"margin": 3.4, "all methods": {"on_each_member's_sign": {"agree": 6, "disagree": 0}, "on_each_pair's_order": {"agree": 14, "disagree": 0, "too_close_to_tell": 1}}, "PBEsol against r²SCAN+rVV10": {"on_each_member's_sign": {"agree": 6, "disagree": 0}, "on_each_pair's_order": {"agree": 14, "disagree": 0, "too_close_to_tell": 1}, "mean_difference": 7.27, "mean_absolute_difference_as_percent_of_the_mean_size": 8.3, "mean_absolute_difference_in_changes_between_members_as_percent_of_their_mean_size": 15.7}, "LDA against r²SCAN+rVV10": {"on_each_member's_sign": {"agree": 6, "disagree": 0}, "on_each_pair's_order": {"agree": 14, "disagree": 0, "too_close_to_tell": 1}, "mean_difference": -15.1, "mean_absolute_difference_as_percent_of_the_mean_size": 17.3, "mean_absolute_difference_in_changes_between_members_as_percent_of_their_mean_size": 32.1}}}, {"quantity": "the gap, in eV", "methods_and_checks": ["DFT in VASP at 0 K, in small ordered cells, from structures that the learned potential PET-MAD proposed. Each functional has its own relaxations, but for the hybrids and any G₀W₀, which are on the r²SCAN+rVV10 structures. Of the checks against measurements that bear on such cells, HSE06 passed 1 and missed none, as the members' records say. A doped cell is one arrangement in one shape of cell, either of which can decide the sign of a change."], "members": [{"member": "Al", "note": "As the cell repeats, its added Al atoms form endless rows of sites under 4 Å apart. Its own record lists a doubt.", "r²SCAN+rVV10": 2.64, "PBEsol": 2.3, "LDA": 2.32, "HSE06": 3.81, "dielectric-dependent hybrid": 3.91}, {"member": "Er", "note": "Its own record lists a doubt.", "r²SCAN+rVV10": 3.55, "PBEsol": 3.14, "LDA": 3.08, "HSE06": 4.78, "dielectric-dependent hybrid": 5.09}, {"member": "Ga", "note": "As the cell repeats, its added Ga atoms form endless rows of sites under 4 Å apart. Its own record lists a doubt.", "r²SCAN+rVV10": 2.82, "PBEsol": 2.43, "LDA": 2.43, "HSE06": 3.96, "dielectric-dependent hybrid": 4.04}, {"member": "In", "note": "Its own record lists a doubt.", "r²SCAN+rVV10": 2.72, "PBEsol": 2.38, "LDA": 2.29, "HSE06": 3.86, "dielectric-dependent hybrid": 4.03}, {"member": "Sc", "note": "Its own record lists a doubt.", "r²SCAN+rVV10": 3.36, "PBEsol": 2.95, "LDA": 2.92, "HSE06": 4.57, "dielectric-dependent hybrid": 4.75}, {"member": "Y", "note": "Its own record lists a doubt.", "r²SCAN+rVV10": 3.58, "PBEsol": 3.17, "LDA": 3.11, "HSE06": 4.82, "dielectric-dependent hybrid": 5.13}], "agreement": {"margin": 0.02, "all methods": {"on_each_member's_sign": {"agree": 6, "disagree": 0}, "on_each_pair's_order": {"agree": 13, "disagree": 1, "too_close_to_tell": 1}}, "PBEsol against r²SCAN+rVV10": {"on_each_member's_sign": {"agree": 6, "disagree": 0}, "on_each_pair's_order": {"agree": 15, "disagree": 0}, "mean_difference": -0.383, "mean_absolute_difference_as_percent_of_the_mean_size": 12.3, "mean_absolute_difference_in_changes_between_members_as_percent_of_their_mean_size": 7.5}, "LDA against r²SCAN+rVV10": {"on_each_member's_sign": {"agree": 6, "disagree": 0}, "on_each_pair's_order": {"agree": 14, "disagree": 1}, "mean_difference": -0.42, "mean_absolute_difference_as_percent_of_the_mean_size": 13.5, "mean_absolute_difference_in_changes_between_members_as_percent_of_their_mean_size": 12.9}, "HSE06 against r²SCAN+rVV10": {"on_each_member's_sign": {"agree": 6, "disagree": 0}, "on_each_pair's_order": {"agree": 15, "disagree": 0}, "mean_difference": 1.19, "mean_absolute_difference_as_percent_of_the_mean_size": 38.2, "mean_absolute_difference_in_changes_between_members_as_percent_of_their_mean_size": 10.5}, "dielectric-dependent hybrid against r²SCAN+rVV10": {"on_each_member's_sign": {"agree": 6, "disagree": 0}, "on_each_pair's_order": {"agree": 14, "disagree": 0, "too_close_to_tell": 1}, "mean_difference": 1.38, "mean_absolute_difference_as_percent_of_the_mean_size": 44.3, "mean_absolute_difference_in_changes_between_members_as_percent_of_their_mean_size": 32.9}}}]}